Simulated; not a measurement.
{"formula": "Rb2Zn3GeP4", "space_group": "C222", "property": "band gap", "method": {"name": "HSE06, without phonons or spin–orbit coupling, but for the values that name the coupling", "program": "dft", "known_error": "In our tests on 27 semiconductors to which it gave under 1 eV, HSE06 missed the measured gap by 0.2 eV on average."}, "values": {"band_gap_eV": 0.81, "gap_type": "direct", "valence_top_at": "Γ", "conduction_bottom_at": "Γ", "least_direct_gap_eV": 0.81, "band_gap_with_spin_orbit_eV": 0.8}, "structure": {"cell": {"a": 5.648, "b": 14.449, "c": 5.642}, "sites": [["Rb", "4k", 0.25, 0.25, 0.2477], ["Zn", "2a", 0, 0, 0], ["Zn", "2b", 0, 0.5, 0], ["Zn", "2c", 0.5, 0, 0.5], ["Ge", "2d", 0, 0, 0.5], ["P", "8l", 0.2396, 0.0985, 0.7395]], "relaxed_in": "r²SCAN", "starting_structure": "a calculated one, made by putting other elements into a structure from the Materials Project or the Crystallography Open Database and relaxing it with the learned potential PET-OMat"}, "ground_state": {"method": "r²SCAN", "program": "dft", "energy_above_hull_meV_per_atom": 40, "band_gap_eV": 0.31, "magnetic_order": "none"}, "notes_on_the_results": {"notes": ["The gap with spin–orbit coupling is HSE06's, less the 0.01 eV that the coupling takes from the gap in r²SCAN on this structure."]}, "run_times": {"this_property": ["HSE06 single point with band energies (10 atoms, 90 k-points, bands at 3 k-points): 29 s on 16 vCPUs (Intel Xeon).", "r²SCAN+SOC single point with band energies (10 atoms, 64 k-points, with a search for the band edges over many further k-points): 48 s on 16 vCPUs (Intel Xeon).", "Together these used 21 vCPU-minutes.", "Of these, the runs added for a study of the band edges with spin–orbit coupling (methods run: r²SCAN+SOC) used 13 vCPU-minutes.", "A calculation may also rest on runs that weren't added for it."]}}